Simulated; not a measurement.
{"formula": "YPtZn3", "space_group": "P2_1/m", "property": "optical response and colour of a metal", "method": {"name": "r²SCAN", "program": "dft", "known_error": "In our tests on 21 metals, its reflectance near 633 nm missed the measured one by 4 percentage points in the median, but by 19 to 28 in copper, TiN and AuAl₂, and in an earlier test by 38 in VN."}, "notes": ["The spectrum is that of independent particles, without local fields or spin–orbit coupling. The free electrons' damping isn't calculated, but taken as 0.1 eV. The transitions between bands are smeared by 0.1 eV, and their lifetimes, which would smooth peaks and dips, are left out.", "A reflectance is a flat surface's at normal incidence, and the colour is that of its mirror reflection in daylight. They and ε are means over polarisations. The film is free-standing and has that mean ε, and the sunlight is AM1.5G. The sphere is far smaller than the wavelength, and a value for a range is a mean over photon energy.", "The lowest plasmon is taken as the first energy at which ε₁ rises through zero with an ε₂ under 2, or under 5 if that zero is sharp. The strongest peak of energy loss can lie far higher. Over 8 eV ε₁ often grazes zero, so the plasmon can be many eV wide, and another zero could have counted. Its energy hasn't been tested against measurement."], "values": {"unscreened_plasma_energy_of_free_electrons_eV": 4.59, "least_unscreened_plasma_energy_over_polarisations_eV": 3.95, "polarisation_of_plasmon_and_onset": "in the direction in which the crystal conducts best", "lowest_plasmon_eV": 12.94, "interband_onset_eV": null, "reflectance_percent": {"450 nm": 56, "550 nm": 63, "633 nm": 65, "650 nm": 65}, "permittivity_at_633_nm": {"ε1": -8.6, "ε2": 23}, "interband_ε2": {"0.5 eV": 79, "0.75 eV": 52, "1 eV": 43, "1.25 eV": 34, "1.5 eV": 26, "2 eV": 22, "3 eV": 10, "5 eV": 7.0}, "plasmonic_quality_−ε1/ε2_at_633_nm": 0.37, "colour_CIELAB": {"L*": 83, "a*": 0, "b*": 6, "C*": 6}, "sunlight_absorbed_by_an_opaque_piece_percent": 34, "daylight_through_a_10_nm_film_percent": 24, "width_of_hyperbolic_range_eV": 0.0, "absorption_of_a_small_sphere_in_water_um2_per_um3": {"400 to 700 nm": 19, "700 to 1350 nm": 4.1}, "mean_interband_ε2_from_800_to_2500_nm": 44}, "structure": {"cell": {"a": 6.019, "b": 5.329, "c": 5.443, "beta": 91.48}, "sites": [["Y", "2e", 0.1557, 0.25, 0.1512], ["Pt", "2e", 0.9519, 0.25, 0.6485], ["Zn", "2e", 0.6111, 0.25, 0.9243], ["Zn", "4f", 0.3219, -0.0064, 0.6558]], "relaxed_in": "r²SCAN", "starting_structure": "a calculated one from the Alexandria database"}, "ground_state": {"method": "r²SCAN", "program": "dft", "energy_above_hull_meV_per_atom": 36, "magnetic_order": "none"}, "notes_on_the_results": {"notes": ["The free electrons' plasma energy is 4.59 eV (5.1 at 41° from c, 4.6 at 40° from a and 3.9 along b). The plasmon is given for light polarised in the direction in which the crystal conducts best. That polarisation's ε₁ first rises through zero at 3.68 eV, but with an ε₂ of 8.9 that is too damped to count as a plasmon. The lowest zero that is sharp, or has little loss, is the plasmon at 12.94 eV.", "For light polarised in the direction in which the crystal conducts best, the ε₂ of the transitions between bands is already over 1 at 0.3 eV, the lowest energy that is looked at, so no onset is given. A clear window, in which it stays under 1 just above the plasmon, is looked for only where the plasmon lies under 5 eV.", "At 633 nm, by axis, ε is −14 + 15i at 27° from c, −7.9 + 36i along b and −3.4 + 18i at 25° from a. Depending on the polarisation, the reflectance runs from 56 to 72%, a contrast of 16 points.", "The absorption of a small sphere of it in water has no strong, clear peak between 0.5 and 5 eV, but rises to 76 μm² per μm³ by 5 eV. The sphere's plasmon needs ε₁ near −3.5 and a small ε₂.", "From 0.69 eV to 1.78 eV, ε₁ is negative for one polarisation and positive for another, and that is the widest of several such stretches. But to count as hyperbolic it has to be larger in size than ε₂ in both, and no such range is 0.05 eV wide. Within that stretch it comes nearest at 0.91 eV, where ε is −48 + 61i at 37° from c and 14 + 40i along b."]}, "run_times": {"this_property": ["r²SCAN single point with independent-particle optics (10 atoms, 336 k-points, 168-point k-mesh for the optics, 138 bands, k·p interpolation between the k-points): 2.3 min on 4 vCPUs (AMD EPYC)."]}}